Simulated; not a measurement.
{"formula": "CsRb2EuF6", "space_group": "C2/m", "property": "orbital make-up of the electronic states", "method": {"name": "r²SCAN, with Löwdin's projections of the states", "program": "our DFT code", "known_error": "In our tests on 61 crystals, our DFT code and VASP agreed within 0.05 eV on a centre and 1 point on a share nine times in ten, but another choice of orbitals often changes a share by 10 to 60% of itself, and typically moves a centre by 0.1 eV, or by 0.3 for an early metal's d and 0.7 for a metal's p."}, "notes": ["Our DFT code projects the states on free atoms' orbitals, made orthogonal by Löwdin's method, and our own script averages over energy, so counts and shares are approximate.", "A shell's centre is the mean energy of the middle 80% of its filled states, over all its element's atoms, and its marks are the means around their 10% and 90% points. Its count includes its share of the bonds, so a formally empty shell has one too.", "What a shell has below the lowest energy that is counted, as in the 2s bands of N, O and F, is left out, so its count can be short.", "Energies are from the valence-band top, and states are counted down to −12 eV, or −17 for Cs 5p and Rb 4p. A shell may have gaps between its marks, so its centre is a mean and needn't be a level. Weight in a distant band can pull a mark far out, and the centre too.", "The shares of the highest filled and the lowest empty state are means over any states that are degenerate with them. Those within 0.3 eV can differ, since a flatter band nearby can outweigh that state.", "The rest of the states lies in shells that aren't named, such as most elements' outer s, or in no orbital, as between the atoms. Most metals' empty p shells aren't projected on, so their neighbours' counts and shares take in part of that weight.", "The empty d shell of Cs isn't projected on, so the other atoms' shares take in part of that weight.", "The d shell of Eu is wide enough to take in part of the neighbours' states, so its weight in the filled states can be too high.", "These states are calculated without spin–orbit coupling, which would split Cs 5p, Eu 4f and Rb 4p.", "The remaining notes are on the crystal's structure and ground state.", "r²SCAN puts Eu's filled 4f levels too high, which narrows the gap of a compound of divalent Eu or closes it, and its volume can be 5% too small. It also binds trivalent Eu too weakly, by about 0.6 eV for each Eu atom beyond its usual error, in our test against measurement.", "Beside the open 4f shell of trivalent Ce, Eu or Yb, the gap in r²SCAN usually opens at the 4f levels, and was 4 to 8 times too narrow in our tests on five oxides.", "r²SCAN can choose the wrong magnetic order, or give one to a crystal that really has none."], "caution": "The crystal's structure or ground state is in some doubt; see the notes after the results.", "values": {"filled_shells": {"Cs 5p": {"electrons_per_atom": 5.9, "centre_eV": -6.27, "lower_mark_eV": -6.3, "upper_mark_eV": -5.1}, "Rb 4p": {"electrons_per_atom": 6.0, "centre_eV": -8.96, "lower_mark_eV": -9.1, "upper_mark_eV": -8.9}, "Eu 5d": {"electrons_per_atom": 1.0, "centre_eV": -3.02, "lower_mark_eV": -4.3, "upper_mark_eV": -2.8}, "Eu 4f": {"electrons_per_atom": 6.1, "centre_eV": -0.6, "lower_mark_eV": -2.0, "upper_mark_eV": 0.0}, "F 2p": {"electrons_per_atom": 5.7, "centre_eV": -2.5, "lower_mark_eV": -3.2, "upper_mark_eV": -2.0}}, "shares_within_0.3_eV_of_the_valence_band_top_percent": {"Eu 4f": 89, "F 2p": 9, "the rest": 1}, "shares_within_0.3_eV_of_the_conduction_band_bottom_percent": {"Eu 4f": 91, "F 2p": 8, "the rest": 1}, "shares_of_the_highest_filled_state_percent": {"Eu 4f": 87, "F 2p": 11, "the rest": 1}, "shares_of_the_lowest_empty_state_percent": {"Eu 4f": 92, "F 2p": 7, "the rest": 1}, "other_spins_edge_below_the_valence_band_top_eV": 1.87, "other_spins_edge_above_the_conduction_band_bottom_eV": 3.73, "top_and_bottom_have_opposite_spins": false}, "structure": {"cell": {"a": 11.667, "b": 6.849, "c": 6.877, "beta": 122.86}, "sites": [["Cs", "2a", 0, 0, 0], ["Rb", "4i", 0.2454, 0, 0.7168], ["Eu", "2d", 0, 0.5, 0.5], ["F", "4i", 0.2981, 0, 0.1631], ["F", "8j", 0.0819, 0.2717, 0.375]], "relaxed_in": "r²SCAN", "starting_structure": "a calculated one from the Alexandria database"}, "ground_state": {"method": "r²SCAN", "program": "our DFT code", "energy_above_hull_meV_per_atom": 42, "magnetic_order": "ferromagnetic", "kind_of_order_is_decided_in_this_method": false}, "notes_on_the_results": {"notes": ["The highest energy at which Cs 5p holds most of the states is −6.19 eV, and the next band begins 2.75 eV above that. The highest energy at which Rb 4p holds most of the states is −8.89 eV, and the next band begins 2.55 eV above that.", "The remaining notes are on the crystal's structure and ground state.", "Its Eu has a moment of about 6 μB, which marks it as trivalent, or nearly so. The real trivalent ion has no moment in its ground state, since its orbital moment, which is left out here, cancels its spin. r²SCAN also puts its one empty majority-spin 4f level at or just above the Fermi level, which closes any real gap or makes it far too narrow.", "The magnetic order is undecided, since the lowest states are too close to rank with confidence."]}, "run_times": {"this_property": ["Our DFT code, r²SCAN single point with density of states (10 atoms, 5×5×5 k-mesh, 10×10×10 k-mesh for the density of states, spin-polarised): 69 s on 16 vCPUs (Intel Xeon)."]}}